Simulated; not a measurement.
{"formula": "YInF6", "space_group": "Fm-3m", "property": "infrared spectrum", "method": {"name": "r²SCAN, from the harmonic vibrations at Γ and the Born charges", "program": "dft", "known_error": "In our tests of r²SCAN on 200 measured infrared and Raman lines of 41 crystals, half of the frequencies were within 1.6% and nine in ten within 7%, soft ones worst, but no intensity was compared with a measurement."}, "notes": ["By symmetry, the optical modes are A1g + Eg + T2g, seen in Raman spectra alone; 3T1u, seen in infrared spectra alone; and T1g + T2u, seen in neither.", "Only a few kinds of bond are examined in naming a mode's motion, so it may also stretch others.", "The lines are at their harmonic, transverse frequencies, and a negative one is imaginary. Stability away from Γ wasn't calculated. Intensities are areas, averaged over directions and for a mole of the formula as it's written. A relative one has the largest as 100, and is null where symmetry forbids the line. Only the main shares of the kinetic energy are given.", "The remaining notes are on the crystal's structure and ground state.", "The gap of a halide in r²SCAN is typically 25 to 35% too narrow, by our tests."], "caution": "Some of these results are doubtful; see the notes after them.", "values": {"infrared_active_lines": 3, "strongest_line_cm-1": 495, "its_intensity_km_per_mol": 1777, "total_intensity_km_per_mol": 2429, "highest_polar_longitudinal_frequency_cm-1": 599, "lines": [{"frequency_cm-1": -16, "symmetry": "T1g", "relative_intensity": null, "raman_active": false, "kinetic_energy": "F 100%"}, {"frequency_cm-1": 114, "symmetry": "T2u", "relative_intensity": null, "raman_active": false, "kinetic_energy": "F 100%"}, {"frequency_cm-1": 159, "symmetry": "T1u", "relative_intensity": 36, "raman_active": false, "kinetic_energy": "F 75%"}, {"frequency_cm-1": 208, "symmetry": "T2g", "relative_intensity": null, "raman_active": true, "kinetic_energy": "F 100%"}, {"frequency_cm-1": 252, "symmetry": "T1u", "relative_intensity": 0, "raman_active": false, "kinetic_energy": "Y 53%, In 47%"}, {"frequency_cm-1": 452, "symmetry": "Eg", "relative_intensity": null, "raman_active": true, "kinetic_energy": "F 100%", "motion": "stretches In–F and Y–F"}, {"frequency_cm-1": 495, "symmetry": "T1u", "relative_intensity": 100, "raman_active": false, "kinetic_energy": "F 89%", "motion": "stretches In–F and Y–F"}, {"frequency_cm-1": 618, "symmetry": "A1g", "relative_intensity": null, "raman_active": true, "kinetic_energy": "F 100%", "motion": "stretches In–F and Y–F"}]}, "structure": {"cell": {"a": 8.488}, "sites": [["Y", "4a", 0, 0, 0], ["In", "4b", 0.5, 0.5, 0.5], ["F", "24e", 0.2558, 0, 0]], "relaxed_in": "r²SCAN", "starting_structure": "a calculated one from the Alexandria database"}, "ground_state": {"method": "r²SCAN", "program": "dft", "energy_above_hull_meV_per_atom": 53, "magnetic_order": "none"}, "notes_on_the_results": {"notes": ["The Born charges, as means over directions and each element's atoms, are 3.71 for Y, 3.28 for In and −1.17 for F. A line's dipole needn't follow from the mean Born charges, since their principal values run from −2.15 to −0.67 for F. A flat surface's strongest phonon polariton, at which the permittivity is −1, lies at 564 cm⁻¹.", "The lowest vibration at Γ, at 16i cm⁻¹, is too near zero to tell whether the crystal would distort."]}, "run_times": {"this_property": ["r²SCAN DFPT Γ-point phonons, permittivity and Born charges with their ground state (8 atoms, 4×4×4 k-mesh, further k-points of its own for the field's response): 26 s on 4 vCPUs (AMD EPYC)."]}}